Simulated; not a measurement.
{"formula": "Ca3Cd2Tl", "space_group": "Cmmm", "property": "optical response and colour of a metal", "method": {"name": "r²SCAN", "program": "dft", "known_error": "In our tests on 21 metals, its reflectance near 633 nm missed the measured one by 4 percentage points in the median, but by 19 to 28 in copper, TiN and AuAl₂, and in an earlier test by 38 in VN."}, "notes": ["The spectrum is that of independent particles, without local fields or spin–orbit coupling. The free electrons' damping isn't calculated, but taken as 0.1 eV. The transitions between bands are smeared by 0.1 eV, and their lifetimes, which would smooth peaks and dips, are left out.", "A reflectance is a flat surface's at normal incidence, and the colour is that of its mirror reflection in daylight. They and ε are means over polarisations. The film is free-standing and has that mean ε, and the sunlight is AM1.5G. The sphere is far smaller than the wavelength, and a value for a range is a mean over photon energy.", "The lowest plasmon is taken as the first energy at which ε₁ rises through zero with an ε₂ under 2, or under 5 if that zero is sharp. The strongest peak of energy loss can lie far higher. Over 8 eV ε₁ often grazes zero, so the plasmon can be many eV wide, and another zero could have counted. Its energy hasn't been tested against measurement."], "values": {"unscreened_plasma_energy_of_free_electrons_eV": 5.87, "least_unscreened_plasma_energy_over_polarisations_eV": 5.64, "polarisation_of_plasmon_and_onset": "none, as they are those of the mean ε", "lowest_plasmon_eV": 8.99, "interband_onset_eV": null, "reflectance_percent": {"450 nm": 58, "550 nm": 55, "633 nm": 60, "650 nm": 61}, "permittivity_at_633_nm": {"ε1": -6.7, "ε2": 9.7}, "interband_ε2": {"0.5 eV": 42, "0.75 eV": 15, "1 eV": 9.0, "1.25 eV": 7.1, "1.5 eV": 8.3, "2 eV": 9.1, "3 eV": 5.9, "5 eV": 3.5}, "plasmonic_quality_−ε1/ε2_at_633_nm": 0.69, "colour_CIELAB": {"L*": 80, "a*": 3, "b*": -1, "C*": 3}, "sunlight_absorbed_by_an_opaque_piece_percent": 31, "daylight_through_a_10_nm_film_percent": 39, "width_of_hyperbolic_range_eV": 0.0, "absorption_of_a_small_sphere_in_water_um2_per_um3": {"400 to 700 nm": 31, "700 to 1350 nm": 6.9}, "mean_interband_ε2_from_800_to_2500_nm": 13}, "structure": {"cell": {"a": 5.401, "b": 16.225, "c": 3.839}, "sites": [["Ca", "2a", 0, 0, 0], ["Ca", "4i", 0, 0.3334, 0], ["Cd", "4j", 0, 0.1683, 0.5], ["Tl", "2c", 0.5, 0, 0.5]], "relaxed_in": "r²SCAN", "starting_structure": "a calculated one from the Alexandria database"}, "ground_state": {"method": "r²SCAN", "program": "dft", "energy_above_hull_meV_per_atom": 3, "magnetic_order": "none"}, "notes_on_the_results": {"notes": ["The free electrons' plasma energy is 5.87 eV (5.6 along a, 5.7 along b and 6.2 along c). With the transitions between bands, the lowest plasmon lies at 8.99 eV, where the mean ε₁ rises through zero and ε₂, with the free electrons' part, is 0.91.", "Up to 8 eV, the mean ε₂ of the transitions between bands has local peaks of 10 at 1.8 eV and 2.6 at 7.0 eV. It is already over 1 at 0.3 eV, the lowest energy that is looked at, so no onset is given. A clear window, in which it stays under 1 just above the plasmon, is looked for only where the plasmon lies under 5 eV.", "At 633 nm, depending on the polarisation, it reflects 60% along a, 58% along b and 63% along c, a contrast of 6 points by the unrounded values.", "The absorption of a small sphere of it in water has no strong, clear peak between 0.5 and 5 eV, but rises to 144 μm² per μm³ by 5 eV. The sphere's plasmon needs ε₁ near −3.5 and a small ε₂."]}, "run_times": {"this_property": ["r²SCAN single point with independent-particle optics (6 atoms, 336 k-points, 168-point k-mesh for the optics, 106 bands, k·p interpolation between the k-points): 1.7 min on 4 vCPUs (Intel Xeon)."]}}